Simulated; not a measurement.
{"formula": "V4GaC2As", "space_group": "P-6m2", "property": "orbital make-up of the electronic states", "method": {"name": "r²SCAN, with Löwdin's projections of the states", "program": "our DFT code", "known_error": "In our tests on 61 crystals, our DFT code and VASP agreed within 0.05 eV on a centre and 1 point on a share nine times in ten, but another choice of orbitals often changes a share by 10 to 60% of itself, and typically moves a centre by 0.1 eV, or by 0.3 for an early metal's d and 0.7 for a metal's p."}, "notes": ["Our DFT code projects the states on free atoms' orbitals, made orthogonal by Löwdin's method, and our own script averages over energy, so counts and shares are approximate.", "A shell's centre is the mean energy of the middle 80% of its filled states, over all its element's atoms, and its marks are the means around their 10% and 90% points. Its count includes its share of the bonds, so a formally empty shell has one too.", "Energies are from the Fermi level, and states are counted down to −17 eV. A shell may have gaps between its marks, so its centre is a mean and needn't be a level. Weight in a distant band can pull a mark far out, and the centre too.", "Densities of states are of both spins, and are converged to about 5%, except beside narrow peaks and in dips. Those at the Fermi level are averaged over about 0.1 eV, so beside a steep edge they take in its tail.", "The rest of the states lies in shells that aren't named, such as most elements' outer s, or in no orbital, as between the atoms. Most metals' empty p shells aren't projected on, so their neighbours' counts and shares take in part of that weight."], "values": {"filled_shells": {"V 3d": {"electrons_per_atom": 3.9, "centre_eV": -2.81, "lower_mark_eV": -6.9, "upper_mark_eV": -0.5}, "Ga 4s": {"electrons_per_atom": 1.2, "centre_eV": -6.53, "lower_mark_eV": -9.3, "upper_mark_eV": -3.4}, "Ga 4p": {"electrons_per_atom": 2.3, "centre_eV": -3.3, "lower_mark_eV": null, "upper_mark_eV": -1.4}, "C 2p": {"electrons_per_atom": 3.3, "centre_eV": -4.65, "lower_mark_eV": -6.2, "upper_mark_eV": -3.5}, "As 4s": {"electrons_per_atom": 1.6, "centre_eV": -12.2, "lower_mark_eV": -14.4, "upper_mark_eV": -8.0}, "As 4p": {"electrons_per_atom": 3.6, "centre_eV": -4.57, "lower_mark_eV": null, "upper_mark_eV": -1.5}}, "states_at_the_fermi_level_per_eV_per_atom": 0.52, "mean_states_per_eV_per_atom_in_ranges_from_the_fermi_level": {"−1.5 to 0 eV": 0.47, "−0.3 to 0 eV": 0.47, "0 to 0.3 eV": 0.64, "0 to 1.5 eV": 0.95}, "shares_at_the_fermi_level_percent": {"V 3d": 87, "Ga 4p": 3, "C 2p": 3, "As 4p": 2, "As 4s": 1, "Ga 4s": 1, "the rest": 2}, "states_at_the_fermi_level_per_eV_per_atom_of_its_element": {"V 3d": 0.9, "Ga 4s": 0.027, "Ga 4p": 0.14, "C 2p": 0.066, "As 4s": 0.048, "As 4p": 0.097}}, "structure": {"cell": {"a": 3.014, "c": 11.996}, "sites": [["V", "2g", 0, 0, 0.3494], ["V", "2h", "1/3", "2/3", 0.1716], ["Ga", "1a", 0, 0, 0], ["C", "2i", "2/3", "1/3", 0.2578], ["As", "1d", "1/3", "2/3", 0.5]], "relaxed_in": "r²SCAN", "starting_structure": "a calculated one from the Open Quantum Materials Database"}, "ground_state": {"method": "r²SCAN", "program": "our DFT code", "energy_above_hull_meV_per_atom": 32, "magnetic_order": "none"}, "notes_on_the_results": {"notes": ["Part of Ga 4p lies far down, among the s bands, which pull its lower mark down to −7.9 eV, so that isn't given as a value.", "Part of As 4p lies far down, among the s bands, which pull its lower mark down to −7.9 eV, so that isn't given as a value.", "Within 1.5 eV of the Fermi level the density of states, per eV and atom and averaged over about 0.1 eV, is highest (1.44) at +1.20 eV. Within 1.5 eV of the Fermi level it is lowest (0.33) at −0.70 eV."]}, "run_times": {"this_property": ["Our DFT code, r²SCAN single point with density of states (8 atoms, 588 k-points, 3,750-point k-mesh for the density of states): 58 s on 4 vCPUs (AMD EPYC)."]}}